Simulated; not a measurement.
{"formula": "Sn2MoO6", "space_group": "P4_2/mnm", "property": "Raman spectrum", "method": {"name": "harmonic modes at Γ, from force constants by displacements in r²SCAN+U", "program": "The DFT code, with our own scripts for the modes and their symmetries", "known_error": "In our tests on 11 magnets with a gap, ten of them with a U, half of 62 measured Raman lines were met within 1.2%, and nine in ten within 3.8%; none of those crystals had an imaginary mode at Γ."}, "notes": ["Only a few kinds of bond are examined in naming a mode's motion, so it may also stretch others.", "The magnetic order has less symmetry than the atoms, and the modes are averaged over its domains, so any splitting that it causes is left out.", "Scattering by magnons is left out.", "A negative frequency is an imaginary one.", "The values leave out spin–orbit coupling.", "The remaining notes are on the crystal's structure and ground state.", "The gap in r²SCAN+U may be too narrow, but a U on Mo or W can also open a gap in a crystal that is really a metal.", "r²SCAN+U can choose the wrong magnetic order, or give one to a crystal that really has none."], "caution": "Some of these results are doubtful; see the notes after them.", "structure": {"cell": {"a": 4.725, "c": 9.626}, "sites": [["Sn", "4e", 0, 0, 0.3329], ["Mo", "2a", 0, 0, 0], ["O", "4f", 0.3011, 0.3011, 0], ["O", "8j", 0.3061, 0.3061, 0.3344]], "relaxed_in": "r²SCAN+U (U = 2.7 eV on Mo)", "starting_structure": "a calculated one from the Alexandria database"}, "values": {"lines_allowed_by_symmetry": 16, "strongest_line_cm-1": null, "strongest_line_percent_of_area": null, "strongest_line_efficiency_1e-9_per_cm_per_sr": null, "total_efficiency_1e-9_per_cm_per_sr": null, "lines": [{"frequency_cm-1": -231, "symmetry": "Eg", "kinetic_energy_and_motion": "O 86%; stretches Mo–O"}, {"frequency_cm-1": 129, "symmetry": "B1g", "kinetic_energy_and_motion": "O 100%"}, {"frequency_cm-1": 141, "symmetry": "Eg", "kinetic_energy_and_motion": "Sn 84%, O 16%"}, {"frequency_cm-1": 213, "symmetry": "Eg", "kinetic_energy_and_motion": "Sn 79%, O 21%"}, {"frequency_cm-1": 240, "symmetry": "B2g", "kinetic_energy_and_motion": "Sn 87%"}, {"frequency_cm-1": 268, "symmetry": "A1g", "kinetic_energy_and_motion": "Sn 99%"}, {"frequency_cm-1": 282, "symmetry": "Eg", "kinetic_energy_and_motion": "O 85%, Sn 15%"}, {"frequency_cm-1": 340, "symmetry": "B1g", "kinetic_energy_and_motion": "O 100%"}, {"frequency_cm-1": 494, "symmetry": "Eg", "kinetic_energy_and_motion": "O 99%; stretches Sn–O"}, {"frequency_cm-1": 563, "symmetry": "Eg", "kinetic_energy_and_motion": "O 94%; stretches Sn–O"}, {"frequency_cm-1": 579, "symmetry": "A1g", "kinetic_energy_and_motion": "O 99%; stretches Sn–O"}, {"frequency_cm-1": 617, "symmetry": "A1g", "kinetic_energy_and_motion": "O 100%; stretches Sn–O and Mo–O"}, {"frequency_cm-1": 626, "symmetry": "B2g", "kinetic_energy_and_motion": "O 93%; stretches Mo–O and Sn–O"}, {"frequency_cm-1": 665, "symmetry": "B2g", "kinetic_energy_and_motion": "O 95%; stretches Sn–O"}, {"frequency_cm-1": 731, "symmetry": "A1g", "kinetic_energy_and_motion": "O 100%; stretches Sn–O and Mo–O"}, {"frequency_cm-1": 764, "symmetry": "B2g", "kinetic_energy_and_motion": "O 100%; stretches Sn–O"}], "optical_modes_by_where_symmetry_allows_them": {"Raman": "4A1g + 2B1g + 4B2g + 6Eg", "infrared": "4A2u + 8Eu", "neither Raman nor infrared": "A1u + 2A2g + 5B1u + B2u"}}, "ground_state": {"method": "r²SCAN+U", "program": "dft", "energy_above_hull_meV_per_atom": 17, "magnetic_order": "antiferromagnetic"}, "notes_on_the_results": {"notes": ["The lines' areas aren't calculated. The DFT code gives a magnet's only in a GGA, and in PBEsol without a U this one has no gap, or almost none.", "An imaginary frequency means that in r²SCAN+U the crystal would distort along that vibration. Moving the atoms along the vibration at 231i cm⁻¹ would lower the space group to P2_1/c or C2/m, or further, depending on how its components are combined.", "Its harmonic spectrum, by frozen waves, has a mode of 230i cm⁻¹ at Γ, so the crystal may distort at 0 K, and all of this is for the undistorted structure."]}, "run_times": {"this_property": ["r²SCAN+U finite-difference Γ-point phonons with their ground state (36 atoms, 32 k-points, spin-polarised): 18 min on 16 vCPUs (AMD EPYC).", "PBEsol single point (36 atoms, 24 k-points, spin-polarised): 27 s on 4 vCPUs (AMD EPYC).", "Together these used 4.9 vCPU-hours."]}}